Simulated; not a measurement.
{"material": "amorphous Co₄₅Fe₂₉B₂₁Ta₅", "nominal_atomic_percent": {"B": 21.0, "Co": 45.0, "Fe": 29.0, "Ta": 5.0}, "how_its_cells_were_made": "The learned potential PET-OMat-S 1.0 cooled 4 melts of about 100 atoms (starting temperature 2500 to 2800 K) at 68 to 78 K/ps, with its pressure corrected to DFT's, to 45% of their starting temperature, and then to 300 K in a few ps. VASP, in r²SCAN at one k-point, with collinear spin from a ferromagnetic start, then relaxed each glass's atoms and volume at 0 K. So fast a quench leaves more disorder than a real glass has, and the composition may really crystallise or unmix.", "cell": "Number 2 of 4. One cell's values scatter about the glass's.", "atoms_in_the_cell": {"B": 21, "Co": 46, "Fe": 29, "Ta": 5}, "structure": {"method": "A learned potential's quench, relaxed in r²SCAN by VASP.", "cubic_cell_side_angstrom": 10.152, "positions_angstrom": {"B": [[3.45, 2.84, 1.84], [2.08, 2.26, 4.95], [6.84, 4.72, 2.52], [4.68, 9.39, 8.22], [0.52, 3.95, 7.25], [5.05, 6.23, 5.36], [0.68, 8.04, 9.58], [9.9, 6.9, 3.01], [5.65, 2.14, 6.81], [6.94, 2.58, 0.35], [0.49, 5.57, 6.12], [4.34, 0.17, 4.98], [0.03, 3.23, 1.0], [3.24, 5.16, 8.96], [7.99, 5.31, 5.55], [4.02, 9.86, 1.05], [4.2, 1.32, 1.8], [8.68, 2.69, 9.88], [2.47, 1.26, 8.25], [3.29, 9.88, 9.17], [8.76, 9.54, 1.63]], "Co": [[4.18, 8.26, 4.89], [7.2, 3.43, 6.38], [2.95, 1.39, 0.15], [5.57, 0.09, 6.6], [1.44, 1.95, 1.98], [1.05, 1.81, 6.75], [7.14, 0.79, 2.4], [1.4, 5.64, 7.88], [1.75, 7.96, 3.48], [8.21, 3.89, 1.35], [4.92, 10.01, 2.96], [6.67, 9.49, 8.76], [6.02, 6.77, 2.81], [9.18, 0.39, 8.08], [9.32, 6.41, 9.49], [2.48, 10.12, 2.36], [0.55, 1.93, 9.57], [9.31, 1.56, 1.95], [3.69, 5.75, 6.82], [8.45, 5.49, 3.55], [0.46, 10.07, 0.59], [10.15, 5.37, 1.54], [5.63, 0.91, 0.43], [10.11, 7.81, 7.66], [10.11, 7.84, 1.34], [2.19, 6.13, 2.18], [0.29, 1.66, 4.27], [6.43, 9.23, 4.54], [2.36, 3.78, 3.46], [6.88, 7.05, 5.02], [8.47, 0.13, 4.2], [3.9, 6.2, 0.58], [9.04, 5.34, 7.27], [0.03, 3.64, 3.04], [8.17, 8.11, 3.03], [5.88, 2.88, 2.13], [6.27, 5.47, 6.75], [6.04, 5.14, 0.81], [9.13, 2.86, 7.82], [8.03, 6.42, 1.37], [6.82, 7.24, 9.83], [4.76, 8.48, 10.01], [4.02, 7.89, 2.32], [9.56, 3.84, 5.41], [7.64, 7.19, 7.7], [5.17, 6.01, 8.78]], "Fe": [[8.05, 2.91, 3.66], [7.83, 9.28, 6.6], [2.44, 3.35, 8.32], [2.15, 3.98, 0.7], [8.63, 1.55, 5.96], [3.6, 1.85, 6.27], [0.02, 4.28, 9.39], [1.53, 6.21, 10.11], [2.28, 0.05, 4.7], [5.42, 7.8, 7.02], [2.07, 4.17, 5.87], [8.77, 8.69, 9.63], [6.97, 1.87, 8.41], [3.69, 1.88, 3.7], [4.35, 4.71, 2.47], [0.22, 9.77, 5.97], [4.62, 3.41, 10.13], [4.58, 1.36, 8.45], [6.58, 8.83, 1.38], [4.36, 3.93, 5.28], [0.23, 9.65, 3.09], [3.12, 9.76, 6.9], [6.32, 4.69, 4.4], [2.33, 8.51, 0.72], [0.86, 5.57, 4.12], [3.4, 6.05, 4.2], [4.84, 3.78, 7.78], [8.08, 0.67, 0.11], [1.24, 9.76, 8.48]], "Ta": [[3.01, 7.58, 8.48], [1.92, 7.46, 5.9], [6.06, 1.75, 4.61], [9.32, 7.39, 5.25], [7.38, 4.56, 9.02]]}}, "density": {"method": "The volume that VASP's r²SCAN gave after the learned potential's quench.", "known_error": "Against 31 measured amorphous metals it was 3% high on average, and its root-mean-square error in a change was 9%.", "g_per_cm3": 8.67}}